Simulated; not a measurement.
{"formula": "CoSb3", "space_group": "Im-3", "property": "the elastic constants, and the bulk, shear and Young's moduli", "method": {"name": "small strains, starting from the crystal as relaxed in vdW-DF-cx", "program": "VASP 6.6.1", "run_in": "vdW-DF-cx", "as_run": ["VASP strained the relaxed crystal, in vdW-DF-cx."], "in_general": "The cell is strained slightly along each independent direction, its atoms are relaxed, and the elastic constants are read from the stresses, in the ground state's own method and magnetic order. The moduli are Hill's means for a dense polycrystal at 0 K. They say how a perfect crystal gives at first, and nothing of when it yields or breaks. Our DFT code, VASP or ABINIT gives the forces and stresses, and our own scripts fit the constants to them. Outside our DFT code they also relax the atoms, and they correct VASP's stress for its cutoff."}, "notes": ["VASP strained the relaxed crystal, in vdW-DF-cx."], "structure": {"cell": {"a": 9.016}, "sites": [["Co", "8c", 0.25, 0.25, 0.25], ["Sb", "24g", 0, 0.1594, 0.3331]], "relaxed_in": "vdW-DF-cx", "starting_structure": "a measured one from the Crystallography Open Database"}, "values": {"bulk_modulus_in_GPa": 94, "shear_modulus_in_GPa": 62, "Young's_modulus_in_GPa": 152}, "notes_on_the_results": {"notes": ["Elastic constants in GPa (atoms relaxed under strains of about 1%): C₁₁ = 199, C₁₂ = 40.6, C₄₄ = 52.2.", "A polycrystal, by Hill's mean: bulk modulus 93.5 GPa, shear modulus 61.8 GPa, Young's modulus 152 GPa, Poisson's ratio 0.23."]}, "run_times": {"this_calculation": ["The learned potential PET-OMat, finite-difference Hessian to precondition DFT's relaxation, 2 runs (16 atoms): 10 s each on 4 vCPUs (AMD EPYC).", "VASP, vdW-DF-cx relaxation in a fixed cell for the elastic constants, 2 runs (16 atoms, 8×8×8 k-mesh): 50 min (3 steps) and 61 min (5 steps) on 32 vCPUs (Intel Xeon).", "Together these used 59 vCPU-hours."]}}